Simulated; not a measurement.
{"formula": "Ba2Zn4Ga3Ge", "space_group": "P-4m2", "property": "optical response and colour of a metal", "method": {"name": "r²SCAN", "program": "dft", "known_error": "In our tests on 21 metals, its reflectance near 633 nm missed the measured one by 4 percentage points in the median, but by 19 to 28 in copper, TiN and AuAl₂, and in an earlier test by 38 in VN."}, "notes": ["The spectrum is that of independent particles, without local fields or spin–orbit coupling. The free electrons' damping isn't calculated, but taken as 0.1 eV. The transitions between bands are smeared by 0.1 eV, and their lifetimes, which would smooth peaks and dips, are left out.", "A reflectance is a flat surface's at normal incidence, and the colour is that of its mirror reflection in daylight. They and ε are means over polarisations. The film is free-standing and has that mean ε, and the sunlight is AM1.5G. The sphere is far smaller than the wavelength, and a value for a range is a mean over photon energy. The dip is the lowest clear local minimum from 390 to 750 nm, and its place is only rough.", "The lowest plasmon is taken as the first energy at which ε₁ rises through zero with an ε₂ under 2, or under 5 if that zero is sharp. The strongest peak of energy loss can lie far higher. Over 8 eV ε₁ often grazes zero, so the plasmon can be many eV wide, and another zero could have counted. Its energy hasn't been tested against measurement."], "structure": {"cell": {"a": 4.484, "c": 10.89}, "sites": [["Ba", "2g", 0, 0.5, 0.2505], ["Zn", "1a", 0, 0, 0], ["Zn", "1b", 0.5, 0.5, 0], ["Zn", "2g", 0, 0.5, 0.6305], ["Ga", "1c", 0.5, 0.5, 0.5], ["Ga", "2g", 0, 0.5, 0.8739], ["Ge", "1d", 0, 0, 0.5]], "relaxed_in": "r²SCAN", "starting_structure": "a calculated one from the Alexandria database"}, "values": {"unscreened_plasma_energy_of_free_electrons_eV": 4.6, "least_unscreened_plasma_energy_over_polarisations_eV": 3.28, "polarisation_of_plasmon_and_onset": "across c", "lowest_plasmon_eV": 11.51, "interband_onset_eV": null, "reflectance_percent": {"450 nm": 53, "550 nm": 51, "633 nm": 52, "650 nm": 52}, "permittivity_at_633_nm": {"ε1": -1.3, "ε2": 17}, "dip_in_reflectance": {"wavelength_nm": 480, "reflectance_percent": 51}, "interband_ε2": {"0.5 eV": 69, "0.75 eV": 35, "1 eV": 24, "1.25 eV": 19, "1.5 eV": 18, "2 eV": 17, "3 eV": 15, "5 eV": 5.7}, "plasmonic_quality_−ε1/ε2_at_633_nm": 0.07, "colour_CIELAB": {"L*": 77, "a*": 1, "b*": -1, "C*": 1}, "sunlight_absorbed_by_an_opaque_piece_percent": 39, "daylight_through_a_10_nm_film_percent": 27, "width_of_hyperbolic_range_eV": 0.0, "absorption_of_a_small_sphere_in_water_um2_per_um3": {"400 to 700 nm": 16, "700 to 1350 nm": 6.7}, "mean_interband_ε2_from_800_to_2500_nm": 29}, "ground_state": {"method": "r²SCAN", "program": "dft", "energy_above_hull_meV_per_atom": 67, "magnetic_order": "none"}, "notes_on_the_results": {"notes": ["The free electrons' plasma energy is 4.60 eV (5.1 across c and 3.3 along c). The plasmon is given for light polarised across c, where the crystal conducts best. With the transitions between bands, the lowest plasmon lies at 11.51 eV, where that polarisation's ε₁ rises through zero and ε₂, with the free electrons' part, is 0.58.", "For light polarised across c, the ε₂ of the transitions between bands is already over 1 at 0.3 eV, the lowest energy that is looked at, so no onset is given. A clear window, in which it stays under 1 just above the plasmon, is looked for only where the plasmon lies under 5 eV.", "At 633 nm, by axis, ε is −3.3 + 19i across c and 2.8 + 14i along c. Depending on the polarisation, it reflects 56% across c and 44% along c, a contrast of 12 points.", "The absorption of a small sphere of it in water has no strong, clear peak between 0.5 and 5 eV, but rises to 96 μm² per μm³ by 5 eV. The sphere's plasmon needs ε₁ near −3.5 and a small ε₂.", "From 1.73 eV to 2.90 eV, ε₁ is negative for one polarisation and positive for another. But to count as hyperbolic it has to be larger in size than ε₂ in both, and no such range is 0.05 eV wide. Within that stretch it comes nearest at 2.00 eV, where ε is −3.8 + 19i across c and 2.8 + 14i along c."]}, "run_times": {"this_property": ["r²SCAN single point with independent-particle optics (10 atoms, 294 k-points, 147-point k-mesh for the optics, 135 bands, k·p interpolation between the k-points): 1.7 min on 4 vCPUs (AMD EPYC)."]}}